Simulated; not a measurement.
{"formula": "PtS2", "space_group": "P-3m1", "property": "point defect", "of": {"defect": "P on S's site"}, "method": {"name": "r²SCAN+rVV10 supercell at one k-point, searched from several starting structures in PBEsol, corrected for its size, and set against HSE06's band edges", "program": "VASP 6.6.1, with our DFT code for the band edges and the permittivity, and pydefect 0.10.1 for the correction", "known_error": "Twenty-four acceptors' levels were 0.26 eV from measured ones on average, and mostly too deep; formation energies were 0.5 eV off for Schottky and Frenkel pairs, nearly all in halides, and a like calculation of neutral oxygen vacancies was 0.8 eV off."}, "notes": ["Charges from +1 to −1 were calculated, in a supercell of 54 atoms whose images lie 10.7 Å apart. There, at one mean-value k-point, away from Γ, VASP relaxed nine defect structures with PBEsol, and then, with r²SCAN+rVV10, the best at each charge that the defect held. A relaxation stops, often at its first step in the second functional, once it is predicted to gain under 4 meV more in the first or 8 meV in the second, and that gain is counted. One that runs out of steps may have up to 50 meV left. The size correction (after Kumagai and Oba) uses a static permittivity of 9.8 to 19.3 by axis.", "This method has missed carriers that trap themselves on low-spin Co in its oxides, so it may miss one on Pt here, and a level near a band edge may in truth be deeper.", "Only the nearest neighbours are listed, so longer bonds may be left out."], "caution": "Some of these results are doubtful; see the notes after them.", "structure": {"cell": {"a": 3.552, "c": 5.128}, "sites": [["Pt", "1a", 0, 0, 0], ["S", "2d", "1/3", "2/3", 0.2391]], "relaxed_in": "r²SCAN+rVV10", "starting_structure": "a calculated one from the Open Quantum Materials Database"}, "values": {"host_band_gap_eV": 1.22, "stable_charges": [0, -1], "transition_levels": [{"charges": "0/-1", "above_valence_band_eV": 0.29, "below_conduction_band_eV": 0.94}], "formation_energy_with_fermi_level_at_valence_band_top_eV": {"0": 1.52, "-1": 1.81}, "formation_energy_with_fermi_level_in_mid_gap_eV": 1.2, "growth_for_these_energies": {"favours_the_defect": "most", "chemical_potentials_from_elements_at_0_K_eV": {"P": -0.59, "S": -0.06}, "in_equilibrium_with": ["solid PtP₂ from the Materials Project"]}, "unpaired_electrons": {"0": 1, "-1": 0}}, "ground_state": {"method": "r²SCAN+rVV10", "program": "our DFT code", "energy_above_hull_meV_per_atom": 0, "magnetic_order": "none"}, "notes_on_the_results": {"notes": ["Aligned by the mean electrostatic potential, HSE06's valence-band top lies 0.21 eV below r²SCAN+rVV10's, and its conduction-band bottom 0.23 eV above r²SCAN+rVV10's, whose gap is 0.78 eV with the supercell's settings. These values leave out spin–orbit coupling, which widens the ground state's gap by 0.05 eV. Unless it is said below, a deep level stays put while those edges move, so its depth changes by that edge's shift.", "At a charge of 0 the hole has a wide orbital made of the band's own states, so that hole's energy is counted from the valence-band top, and moves with it from r²SCAN to HSE06.", "At a charge of −1, it has 3 Pt at 2.39 Å, where S had 3 Pt at 2.39 Å. At a charge of 0, with one unpaired electron and 31% of the atoms' spin on one P and one S, it has 3 Pt at 2.35 Å, where S had 3 Pt at 2.39 Å.", "The following capture's numbers are only for information, and aren't settled, since a carrier has a wide orbital, which so small a cell confines. At a charge of 0 the defect can capture an electron from the conduction-band bottom, which frees 0.94 eV. The atoms then move, by 1.5 amu^½ Å in mass-weighted distance, and give 0.08 eV to phonons, so the emission peaks at 0.86 eV. They relax too little within the cell for the phonons' energy to be told from noise, but by a classical estimate the band is 0.15 eV wide at half its height at 300 K. As it came, that energy is 36 meV, for a Huang–Rhys factor of 2.1, which is only for information. The two states' parabolas cross 2.4 eV up, which is the classical barrier to capture without light. Any error in HSE06's gap passes into these energies.", "With the Fermi level at the valence-band top, the formation energy is 1.54 eV at a charge of +1. By these runs that charge is never stable, and in a larger cell the defect may not keep it.", "The remaining notes are on the crystal's structure and ground state.", "The crystal's relaxation began in space group C2/m with 3 atoms in the primitive cell, and ended within 0.03 Å of the higher symmetry of space group P-3m1.", "At its size, the gap in r²SCAN+rVV10 is typically 20 to 40% too narrow, by our tests, and can be under half the real one."]}, "run_times": {"this_property": ["Our DFT code, r²SCAN single point, 2 runs (3 atoms): 4 s (240 k-points) and 8 s (864 k-points) on 4 vCPUs.", "Our DFT code, r²SCAN single point with band energies, 3 runs (3 atoms, 450 k-points): from 4 s (bands at 47 k-points) to 7 s (bands at 232 k-points) on 4 vCPUs, summing to 15 s.", "Our DFT code, HSE06 single point with band energies (3 atoms, 288 k-points, bands at 3 k-points): 12 s on 16 vCPUs (AMD EPYC).", "Our DFT code, HSE06 single point (3 atoms, 288 k-points): 9 s on 16 vCPUs (Intel Xeon).", "Our DFT code, r²SCAN single point with band energies (3 atoms, 384 k-points, bands at 4 k-points): 4 s on 4 vCPUs (Intel Xeon).", "Our DFT code, r²SCAN DFPT Γ-point phonons, permittivity and Born charges with their ground state (3 atoms, 450 k-points, 1,323-point k-mesh for the density and further k-points of its own for the field's response): 48 s on 4 vCPUs (Intel Xeon).", "pydefect, finite-size charge corrections, 10 runs: 2 to 3 s each on 4 vCPUs (Intel Xeon), summing to 22 s.", "Its runs, timed or not, include those on the perfect crystal, and any on an element, but not those behind its hull of competing phases."]}}